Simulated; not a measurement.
{"formula": "CsAgCeBr6", "space_group": "P-31c", "property": "band gap", "method": {"name": "HSE06, without phonons or spin–orbit coupling, but for the values that name the coupling", "program": "dft", "known_error": "In our three tests on gaps that end in an empty f level, HSE06 without spin–orbit coupling lay 0 to 1.1 eV above the measured optical gap."}, "notes": ["The change that spin–orbit coupling makes to the gap is from HSE06 made self-consistent with it.", "Coordinates of k are in the reciprocal axes of the conventional cell.", "The remaining notes are on the crystal's structure and ground state.", "r²SCAN leaves the 4f electron of trivalent Ce at the Fermi level, which can make an insulator a metal. A partly filled 4f shell has several states in r²SCAN, and a calculation can end in one that is up to 0.1 eV per atom above the lowest."], "caution": "The crystal's structure or ground state is in some doubt; see the notes after the results.", "values": {"band_gap_eV": 1.9, "gap_type": "direct", "valence_top_at": "Γ", "conduction_bottom_at": "Γ", "least_direct_gap_eV": 1.9, "band_gap_with_spin_orbit_eV": 1.69, "least_direct_gap_with_spin_orbit_eV": 1.69}, "structure": {"cell": {"a": 7.044, "c": 16.837}, "sites": [["Cs", "2b", 0, 0, 0], ["Ag", "2c", "1/3", "2/3", 0.25], ["Ce", "2d", "2/3", "1/3", 0.25], ["Br", "12i", 0.0055, 0.3538, 0.6522]], "relaxed_in": "r²SCAN+rVV10", "starting_structure": "a calculated one from the Alexandria database"}, "ground_state": {"method": "r²SCAN+rVV10", "program": "dft", "energy_above_hull_meV_per_atom": 62, "band_gap_eV": 0.73, "magnetic_order": "none"}, "notes_on_the_results": {"notes": ["The valence bands are as high at a point near k = (0.66, −0.32, 0.37), to within 0.01 eV.", "The remaining notes are on the crystal's structure and ground state.", "Its Ce comes out tetravalent, with no moment, which is doubtful in a compound without N, O, F or Cl: in our tests Ce was trivalent in all 30 such compounds that had a gap and a measured structure, though most of their formulas ask for that. So the real crystal, if it exists, may have moments on Ce, and then a narrower gap or none, whatever the method's usual error."]}, "run_times": {"this_property": ["HSE06 single point with band energies (18 atoms, 32 k-points, bands at 1 k-point): 2.0 min on 32 vCPUs (Intel Xeon).", "HSE06 single point with band energies (18 atoms, 9 k-points, bands at 4 k-points): 76 s on 16 vCPUs (AMD EPYC).", "r²SCAN+SOC single point with band energies (18 atoms, 32 k-points, with a search for the band edges over many further k-points): 10 s on 16 vCPUs (AMD EPYC).", "HSE06+SOC single point with band energies (18 atoms, 9 k-points, bands at 1 k-point): 7.5 min on 32 vCPUs (Intel Xeon).", "r²SCAN single point, 2 runs (18 atoms): 20 s (32 k-points) and 41 s (75 k-points) on 4 vCPUs (Intel Xeon).", "r²SCAN single point with band energies, 3 runs (18 atoms, 48 k-points): from 9 s (bands at 37 k-points) to 16 s (bands at 25 k-points) on 16 vCPUs, summing to 39 s.", "Together these used 5.7 vCPU-hours."]}}